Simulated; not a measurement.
{"formula": "LuMo6S8", "space_group": "R-3", "property": "optical response and colour of a metal", "method": {"name": "r²SCAN", "program": "dft", "known_error": "In our tests on 21 metals, its reflectance near 633 nm missed the measured one by 4 percentage points in the median, but by 19 to 28 in copper, TiN and AuAl₂, and in an earlier test by 38 in VN."}, "notes": ["The spectrum is that of independent particles, without local fields or spin–orbit coupling. The free electrons' damping isn't calculated, but taken as 0.1 eV. The transitions between bands are smeared by 0.1 eV, and their lifetimes, which would smooth peaks and dips, are left out.", "A reflectance is a flat surface's at normal incidence, and the colour is that of its mirror reflection in daylight. They and ε are means over polarisations. The film is free-standing and has that mean ε, and the sunlight is AM1.5G. The sphere is far smaller than the wavelength, and a value for a range is a mean over photon energy. The dip is the lowest clear local minimum from 390 to 750 nm, and its place is only rough.", "The lowest plasmon is taken as the first energy at which ε₁ rises through zero with an ε₂ under 2, or under 5 if that zero is sharp. The strongest peak of energy loss can lie far higher. Over 8 eV ε₁ often grazes zero, so the plasmon can be many eV wide, and another zero could have counted. Its energy hasn't been tested against measurement."], "values": {"unscreened_plasma_energy_of_free_electrons_eV": 1.5, "least_unscreened_plasma_energy_over_polarisations_eV": 0.99, "polarisation_of_plasmon_and_onset": "along c", "lowest_plasmon_eV": 21.9, "interband_onset_eV": null, "reflectance_percent": {"450 nm": 39, "550 nm": 47, "633 nm": 47, "650 nm": 46}, "permittivity_at_633_nm": {"ε1": 23, "ε2": 13}, "dip_in_reflectance": {"wavelength_nm": 460, "reflectance_percent": 39}, "interband_ε2": {"0.5 eV": 7.8, "0.75 eV": 3.1, "1 eV": 2.0, "1.25 eV": 1.7, "1.5 eV": 3.8, "2 eV": 15, "3 eV": 14, "5 eV": 13}, "colour_CIELAB": {"L*": 74, "a*": 0, "b*": 7, "C*": 7}, "sunlight_absorbed_by_an_opaque_piece_percent": 60, "daylight_through_a_10_nm_film_percent": 24, "width_of_hyperbolic_range_eV": 0.0, "absorption_of_a_small_sphere_in_water_um2_per_um3": {"400 to 700 nm": 8.1, "700 to 1350 nm": 1.1}, "mean_interband_ε2_from_800_to_2500_nm": 2.8}, "structure": {"cell": {"a": 9.124, "c": 11.222}, "sites": [["Lu", "3a", 0, 0, 0], ["Mo", "18f", 0.0187, 0.1759, 0.4015], ["S", "6c", 0, 0, 0.2355], ["S", "18f", 0.0032, 0.6209, 0.7484]], "relaxed_in": "r²SCAN", "starting_structure": "a calculated one from the Materials Project"}, "ground_state": {"method": "r²SCAN", "program": "dft", "energy_above_hull_meV_per_atom": 0, "magnetic_order": "none"}, "notes_on_the_results": {"notes": ["The free electrons' plasma energy is 1.50 eV (1.0 across c and 2.2 along c). The plasmon is given for light polarised along c, where the crystal conducts best. That polarisation's ε₁ first rises through zero at 0.55 eV, but with an ε₂ of 5.1 that is too damped to count as a plasmon. The lowest zero that is sharp, or has little loss, is the plasmon at 21.90 eV.", "Up to 8 eV, the mean ε₂ of the transitions between bands has local peaks of 19 at 2.2 eV and 15 at 3.7 eV. For light polarised along c, the ε₂ of the transitions between bands is already over 1 at 0.3 eV, the lowest energy that is looked at, so no onset is given. A clear window, in which it stays under 1 just above the plasmon, is looked for only where the plasmon lies under 5 eV.", "At 633 nm, depending on the polarisation, it reflects 48% across c and 44% along c, a contrast of 5 points by the unrounded values.", "Between 0.5 and 5 eV, a small sphere of it in water absorbs with its most prominent peak at 0.52 eV, where its cross-section for each volume is 5.4 μm² per μm³ and ε is −2.1 + 5.8i for the polarisation that absorbs most. By 5 eV that cross-section has risen further, to 37. The sphere's plasmon needs ε₁ near −3.5 and a small ε₂.", "From 4.94 eV to 5.66 eV, ε₁ is negative for one polarisation and positive for another, and that is the widest of several such stretches. But to count as hyperbolic it has to be larger in size than ε₂ in both, and no such range is 0.05 eV wide. Within that stretch it comes nearest at 5.27 eV, where ε is 1.5 + 12i across c and −1.5 + 12i along c.", "The remaining notes are on the crystal's structure and ground state.", "The ground state's Fermi level lies about 0.2 eV below a gap of about 1.1 eV, with 1 hole between them for every 15 atoms."]}, "run_times": {"this_property": ["r²SCAN single point with independent-particle optics (15 atoms, 250 k-points, 114 empty bands): 50 min on 16 vCPUs (AMD EPYC)."]}}